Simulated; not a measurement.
{"formula": "Fr2NaYF6", "space_group": "Fm-3m", "property": "refractive index and optical absorption", "method": {"name": "r²SCAN by independent particles, moved to HSE06's gap, without excitons, local fields, phonons or spin–orbit coupling", "program": "dft", "known_error": "In our tests on 54 crystals with direct gaps over 1.2 eV, it missed the refractive index measured below the gap by 3% on average, while Abbe numbers were about a quarter too high, and absorption near the edge was often only half the measured."}, "notes": ["The onsets rest on HSE06's gap, which is too narrow in such halides, and leave out excitons, which lower a real edge and so take back part of that error. In our tests on five, that gap lay from 1.5 eV under the measured edge of absorption to 0.3 above it.", "The remaining notes are on the crystal's structure and ground state.", "Nearly all the compounds of Fr from which the hull is built are copies of like elements' compounds, so a missing competing phase is likelier than usual.", "The gap of a halide in r²SCAN is typically 25 to 35% too narrow, by our tests.", "With spin–orbit coupling a gap in r²SCAN is usually too narrow, so it needn't be nearer the real one than the gap without."], "caution": "Some of these results are doubtful; see the notes after them.", "structure": {"cell": {"a": 9.142}, "sites": [["Fr", "8c", 0.25, 0.25, 0.25], ["Na", "4a", 0, 0, 0], ["Y", "4b", 0.5, 0.5, 0.5], ["F", "24e", 0.2611, 0, 0]], "relaxed_in": "r²SCAN", "starting_structure": "a guess, made by putting other elements into another crystal's structure, with its cell estimated from like compounds, by learned potentials and a fit to DFT's volumes"}, "values": {"refractive_index_at_long_wavelengths": 1.54, "electronic_permittivity": 2.38, "refractive_index_at_589_nm": 1.55, "abbe_number": 83, "onset_of_direct_absorption_at_1_per_μm_eV": 8.59, "onset_above_band_gap_eV": 0.01, "onset_of_direct_absorption_at_10_per_μm_eV": 9.34, "direct_absorption_at_589_nm_per_μm": 0, "efficiency_of_an_ideal_solar_cell_0.5_μm_thick_by_direct_absorption_percent": 0.0}, "ground_state": {"method": "r²SCAN", "program": "dft", "energy_above_hull_meV_per_atom": 0, "magnetic_order": "none"}, "notes_on_the_results": {"notes": ["Every transition is moved up by 1.07 eV, which makes the least direct gap 8.59 eV, as in HSE06. That is also its band gap, to within 0.02 eV.", "The transition across r²SCAN's least direct gap, at Γ, is allowed: its Kane energy 2|p|²/m is 9.69 eV, as a mean over polarisations. That is summed over the 3 transitions within about 0.03 eV of the lowest.", "Up to 16 eV, the mean ε₂, smoothed by 0.1 eV, has peaks of 3.6 at 10.5 eV, 3.0 at 11.4 eV and 5.7 at 14.3 eV.", "Spin–orbit coupling, which is left out, narrows the least direct gap by 0.53 eV, and may move the onsets by as much."]}, "run_times": {"this_property": ["HSE06 single point with band energies (10 atoms, 3×3×3 k-mesh, bands at 5 k-points): 8 s on 16 vCPUs (AMD EPYC).", "r²SCAN single point with independent-particle optics, 2 runs (10 atoms, 5×5×5 k-mesh): 5 s (1 k-point for the optics, 35 empty bands) and 24 s (52 empty bands, k·p interpolation between the k-points) on 4 vCPUs (AMD EPYC).", "Together these used 4.1 vCPU-minutes."]}}